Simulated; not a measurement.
{"material": "Ti₃Au on ZnO(10-10)", "family": "contacts to zinc oxide and gallium oxide", "design": {"semiconductor": "ZnO", "face": "(10-10)", "contact": "Ti3Au"}, "name": "Ti₃Au on ZnO(10-10)", "semiconductor": "ZnO", "semiconductor_face": "(10-10)", "contact": "Ti3Au", "contact_structure": "relaxed from COD 1510314", "contact_space_group": "Pm-3n", "spin": "none, so any magnetic order is left out", "terminating_element": null, "segregated_element": null, "method": "Periodic cells of alternating semiconductor and contact, each with two interfaces and its own orientation of the contact, which takes the strain. The learned potential PET-MAD chose each cell's endings and arrangement. Our DFT code then relaxed all but the semiconductor's middle in r²SCAN (PAW, 480 eV). A barrier joins r²SCAN's Fermi level to the bulk's HSE06 band edges through the electrostatic potential in that middle, with spin–orbit coupling in the valence edge. It and the interface energy are means of the cell's two interfaces. The interface energy is against the bulk semiconductor and the strained contact, whose strain energy is the learned potential's, at the chemical potentials given, which are in the middle of any range that is left free, and against the pure element for any added atoms. That with no reservoir has each cell at the potentials that favour it least, of those that the two crystals allow. A relaxation has settled once its forces are under 0.12 eV/Å and the next step promises under 0.03 eV, or once they are under 0.35 eV/Å and two steps have gained under 0.03 eV.", "check_against_measurements": {"summary": "This method failed its comparison with measurements on such contacts. Against published electron barriers of 28 contacts on ZnO and β-Ga₂O₃, it was 0.57 eV off (root mean square), and 0.28 eV too low on average. The difference between two contacts was 0.75 eV off, which is worse than the 0.25 eV of predicting none, as it makes barriers vary with the metal far more than measured ones do. Compounds and interface energies are unchecked. That comparison came before the search was made to favour stoichiometric faces, and a rerun of most of its cases was still worse than predicting none. The calculated gaps of ZnO and β-Ga₂O₃ are only 2.50 and 4.19 eV, against a measured 3.35 (as quoted in Allen's thesis, University of Canterbury, 2008) and 4.88 (as quoted by Mock et al., Physical Review B 96, 245205, 2017), so hole barriers are probably too low. So these values are this method's, and aren't known to be a real contact's.", "properties": {}}, "notes": ["every interface is clean and at 0 K; the search lets the outer 3 to 4 Å of each crystal mix, which for a reactive metal can take up most or all of the contact, as that may be only 11 Å thick", "the search is short and can miss the lowest arrangement, and the barriers have no image lowering or band bending", "the k-mesh is shifted to leave out the zone's centre, so states at a band's very edge aren't sampled; a negative barrier means that the Fermi level lies in the band, and its size is rough", "VASP supplied the band edges' small steps from the k-mesh to the true extrema, and the spin–orbit shift", "in choosing the cells, any more or less O than a stoichiometric face has was priced at whichever end of the semiconductor's range of chemical potentials favours it least"], "caution": "Some of these results are doubtful; see the notes after them.", "electron_barrier_eV": -0.15, "hole_barrier_eV": 2.65, "hse06_band_gap_eV": 2.5, "interface_energy_J_per_m2": -3.2, "interface_energy_with_no_reservoir_J_per_m2": -1.06, "values_are": "means over the cells", "cells_without_a_result": 0, "barrier_standard_error_eV": 0.27, "barrier_standard_error_is": "from the 0.27 eV by which such a contact's cells usually scatter", "chemical_potentials_against_the_elements_eV": {"Zn": -1.64, "O": -1.64, "Ti": -0.27, "Au": -0.8}, "cells": [{"contact_face": "(100)", "contact_strains_percent": [2.8, -4.4], "area_angstrom2": 50.8, "formula": "Au10O53Ti38Zn46", "electron_barrier_eV": -0.15, "hole_barrier_eV": 2.65, "interface_energy_J_per_m2": -3.2, "rough_electron_barriers_at_the_semiconductors_upper_and_lower_faces_from_the_field_in_its_middle_eV": [0.07, -0.36], "k_mesh": [6, 4, 1], "largest_force_eV_per_angstrom": 0.091, "relaxation_settled": true, "thickest_mixed_layer_angstrom": 2.1, "contact_atoms": 48, "contact_atoms_over_3.6_angstrom_from_the_semiconductors": 25, "structure_from_the_learned_potential": {"lattice_angstrom": [[0.0, 5.226, 0.0], [-9.716, 0.0, 0.0], [3.446, -0.619, 38.381]], "species": ["Ti", "Ti", "Zn", "Au", "Ti", "Ti", "Ti", "Ti", "O", "O", "O", "O", "Ti", "Ti", "Zn", "Zn", "O", "Zn", "O", "O", "O", "O", "O", "Zn", "Zn", "Zn", "O", "Zn", "O", "Zn", "O", "Zn", "Zn", "O", "Zn", "O", "Zn", "O", "Zn", "O", "Zn", "O", "Zn", "O", "Zn", "O", "Zn", "O", "Zn", "O", "Zn", "O", "Zn", "O", "Zn", "O", "Zn", "O", "Zn", "O", "Zn", "O", "Zn", "O", "Zn", "O", "Zn", "O", "Zn", "O", "Zn", "O", "Zn", "O", "Zn", "O", "Zn", "O", "Zn", "O", "Zn", "Zn", "Zn", "O", "O", "O", "O", "Zn", "O", "Zn", "Zn", "O", "Zn", "Zn", "O", "Zn", "O", "O", "Zn", "Zn", "O", "O", "Zn", "Ti", "Ti", "O", "O", "O", "O", "O", "Au", "Ti", "Ti", "Ti", "Ti", "Ti", "Ti", "Ti", "Ti", "Ti", "Ti", "Au", "Au", "Ti", "Ti", "Au", "Au", "Ti", "Ti", "Ti", "Ti", "Ti", "Ti", "Ti", "Ti", "Ti", "Ti", "Au", "Au", "Ti", "Ti", "Au", "Au", "Ti", "Ti", "Ti", "Ti"], "cartesian_positions_angstrom": [[-0.782, 0.357, -13.524], [-5.669, 0.289, -13.443], [-8.088, 0.242, -12.47], [-3.215, 0.143, -12.507], [-9.32, 2.889, -12.207], [-6.894, 2.905, -12.192], [-2.041, 2.818, -12.158], [-4.421, 2.859, -12.098], [-5.712, 1.342, -11.746], [-0.72, 1.292, -11.726], [-0.933, 3.674, -10.666], [-8.001, 2.832, -10.597], [-4.91, 0.195, -10.358], [-1.574, 0.174, -10.334], [-3.574, 2.917, -9.513], [-6.216, 2.826, -9.422], [-3.235, 0.135, -9.354], [-9.476, 2.671, -9.282], [-6.141, 0.774, -9.19], [-0.404, 0.84, -9.122], [-3.245, 3.14, -7.581], [-6.485, 3.261, -7.535], [-9.686, 3.287, -7.483], [-6.477, 0.011, -7.412], [-0.019, 0.025, -7.369], [-3.245, 5.137, -7.356], [-8.094, 0.654, -6.543], [-1.624, 2.583, -6.582], [-4.844, 0.605, -6.504], [-4.862, 2.578, -6.56], [-1.66, 0.61, -6.488], [-8.066, 2.632, -6.523], [-4.858, -0.013, -4.623], [-4.858, 3.232, -4.714], [-1.622, -0.02, -4.614], [-1.62, 3.227, -4.721], [-8.096, 0.012, -4.642], [-8.094, 3.258, -4.684], [-6.478, 2.62, -3.74], [-6.478, 0.64, -3.74], [-3.239, 2.62, -3.74], [-3.239, 0.64, -3.74], [0.0, 2.62, -3.74], [0.0, 0.64, -3.74], [-3.239, 0.008, -1.87], [-3.239, 3.253, -1.87], [0.0, 0.008, -1.87], [0.0, 3.253, -1.87], [-6.478, 0.008, -1.87], [-6.478, 3.253, -1.87], [-4.858, 2.62, -0.935], [-4.858, 0.64, -0.935], [-1.619, 2.62, -0.935], [-1.619, 0.64, -0.935], [-8.097, 2.62, -0.935], [-8.097, 0.64, -0.935], [-1.619, 0.008, 0.935], [-1.619, 3.253, 0.935], [-8.097, 0.008, 0.935], [-8.097, 3.253, 0.935], [-4.858, 0.008, 0.935], [-4.858, 3.253, 0.935], [-3.239, 2.62, 1.87], [-3.239, 0.64, 1.87], [0.0, 2.62, 1.87], [0.0, 0.64, 1.87], [-6.478, 2.62, 1.87], [-6.478, 0.64, 1.87], [0.0, 0.008, 3.74], [0.0, 3.253, 3.74], [-6.478, 0.008, 3.74], [-6.478, 3.253, 3.74], [-3.239, 0.008, 3.74], [-3.239, 3.253, 3.74], [-1.621, 2.618, 4.659], [-1.613, 0.636, 4.689], [-8.1, 2.619, 4.662], [-8.1, 0.638, 4.678], [-4.854, 2.623, 4.652], [-4.858, 0.648, 4.645], [-4.846, 5.217, 6.474], [-8.103, 5.217, 6.524], [-1.595, 5.233, 6.551], [-1.629, 3.25, 6.548], [-4.845, 3.238, 6.544], [-8.131, 3.232, 6.568], [-6.47, 0.614, 7.412], [-6.481, 2.591, 7.398], [-3.239, 0.626, 7.42], [-0.047, 2.605, 7.47], [-3.225, 2.608, 7.478], [-9.687, 0.628, 7.535], [-6.11, 5.219, 9.259], [-3.579, 5.233, 9.261], [-6.432, 3.248, 9.328], [-9.619, 5.228, 9.377], [-0.134, 3.245, 9.397], [-3.325, 3.242, 9.404], [-4.87, 2.134, 9.96], [-8.142, 2.711, 10.011], [-1.765, 0.622, 10.035], [-7.814, 0.654, 10.18], [-1.746, 2.645, 10.508], [-1.769, 5.233, 11.785], [-7.093, 1.051, 11.906], [-9.651, 5.025, 11.943], [-5.495, 2.196, 12.072], [-8.374, 2.412, 12.178], [-6.117, 4.874, 12.81], [-3.341, 4.824, 12.838], [-2.045, 2.337, 13.227], [-9.319, 3.672, 13.314], [-4.732, 3.542, 13.292], [-4.616, 0.975, 13.372], [-9.317, 1.052, 13.474], [-7.086, 4.969, 14.534], [-2.199, 4.904, 14.574], [-3.433, 2.286, 15.748], [-8.274, 2.335, 15.903], [-0.996, 2.334, 15.849], [-5.859, 2.277, 15.773], [-9.496, 4.93, 15.887], [-4.655, 4.883, 15.873], [-2.231, 4.908, 17.186], [-7.067, 4.921, 17.212], [-2.232, 2.297, 18.416], [-7.063, 2.3, 18.438], [-9.511, 0.984, 18.423], [-4.649, 0.972, 18.441], [-9.508, 3.621, 18.435], [-4.653, 3.608, 18.448], [-2.225, 4.907, 19.684], [-7.075, 4.911, 19.707], [-3.436, 2.295, 21.034], [-8.286, 2.294, 20.987], [-1.012, 2.292, 20.982], [-5.855, 2.298, 21.046], [-9.512, 4.913, 20.976], [-4.644, 4.908, 21.028], [-2.231, 4.916, 22.295], [-7.067, 4.922, 22.275], [-2.208, 2.304, 23.614], [-7.089, 2.31, 23.613], [-9.514, 0.98, 23.507], [-4.641, 1.002, 23.643], [-9.506, 3.588, 23.457], [-4.65, 3.611, 23.684]]}, "structure_relaxed_in_r2scan": {"lattice_angstrom": [[0.0, 5.226, 0.0], [-9.716, 0.0, 0.0], [3.519, -0.622, 38.324]], "species": ["Ti", "Ti", "Zn", "Au", "Ti", "Ti", "Ti", "Ti", "O", "O", "O", "O", "Ti", "Ti", "Zn", "Zn", "O", "Zn", "O", "O", "O", "O", "O", "Zn", "Zn", "Zn", "O", "Zn", "O", "Zn", "O", "Zn", "Zn", "O", "Zn", "O", "Zn", "O", "Zn", "O", "Zn", "O", "Zn", "O", "Zn", "O", "Zn", "O", "Zn", "O", "Zn", "O", "Zn", "O", "Zn", "O", "Zn", "O", "Zn", "O", "Zn", "O", "Zn", "O", "Zn", "O", "Zn", "O", "Zn", "O", "Zn", "O", "Zn", "O", "Zn", "O", "Zn", "O", "Zn", "O", "Zn", "Zn", "Zn", "O", "O", "O", "O", "Zn", "O", "Zn", "Zn", "O", "Zn", "Zn", "O", "Zn", "O", "O", "Zn", "Zn", "O", "O", "Zn", "Ti", "Ti", "O", "O", "O", "O", "O", "Au", "Ti", "Ti", "Ti", "Ti", "Ti", "Ti", "Ti", "Ti", "Ti", "Ti", "Au", "Au", "Ti", "Ti", "Au", "Au", "Ti", "Ti", "Ti", "Ti", "Ti", "Ti", "Ti", "Ti", "Ti", "Ti", "Au", "Au", "Ti", "Ti", "Au", "Au", "Ti", "Ti", "Ti", "Ti"], "cartesian_positions_angstrom": [[-0.828, 0.358, -13.486], [-5.729, 0.295, -13.398], [-8.145, 0.272, -12.443], [-3.253, 0.128, -12.487], [-9.396, 2.947, -12.191], [-6.925, 2.93, -12.231], [-2.083, 2.822, -12.154], [-4.448, 2.828, -12.054], [-5.772, 1.363, -11.731], [-0.739, 1.317, -11.727], [-0.974, 3.652, -10.589], [-8.027, 2.844, -10.628], [-4.915, 0.249, -10.355], [-1.601, 0.172, -10.347], [-3.553, 2.964, -9.526], [-6.182, 2.886, -9.492], [-3.227, 0.07, -9.327], [-9.454, 2.66, -9.291], [-6.166, 0.809, -9.187], [-0.394, 0.843, -9.144], [-3.228, 3.136, -7.577], [-6.469, 3.278, -7.56], [-9.672, 3.289, -7.487], [-6.471, 0.025, -7.434], [-0.009, 0.026, -7.408], [-3.232, 5.14, -7.348], [-8.091, 0.662, -6.545], [-1.607, 2.581, -6.589], [-4.836, 0.611, -6.503], [-4.859, 2.586, -6.579], [-1.64, 0.61, -6.486], [-8.044, 2.642, -6.545], [-4.858, -0.013, -4.634], [-4.858, 3.232, -4.712], [-1.62, -0.021, -4.623], [-1.618, 3.227, -4.714], [-8.097, 0.014, -4.659], [-8.092, 3.259, -4.686], [-6.478, 2.62, -3.74], [-6.478, 0.64, -3.74], [-3.239, 2.62, -3.74], [-3.239, 0.64, -3.74], [0.0, 2.62, -3.74], [0.0, 0.64, -3.74], [-3.239, 0.008, -1.87], [-3.239, 3.253, -1.87], [0.0, 0.008, -1.87], [0.0, 3.253, -1.87], [-6.478, 0.008, -1.87], [-6.478, 3.253, -1.87], [-4.858, 2.62, -0.935], [-4.858, 0.64, -0.935], [-1.619, 2.62, -0.935], [-1.619, 0.64, -0.935], [-8.097, 2.62, -0.935], [-8.097, 0.64, -0.935], [-1.619, 0.008, 0.935], [-1.619, 3.253, 0.935], [-8.097, 0.008, 0.935], [-8.097, 3.253, 0.935], [-4.858, 0.008, 0.935], [-4.858, 3.253, 0.935], [-3.239, 2.62, 1.87], [-3.239, 0.64, 1.87], [0.0, 2.62, 1.87], [0.0, 0.64, 1.87], [-6.478, 2.62, 1.87], [-6.478, 0.64, 1.87], [0.0, 0.008, 3.74], [0.0, 3.253, 3.74], [-6.478, 0.008, 3.74], [-6.478, 3.253, 3.74], [-3.239, 0.008, 3.74], [-3.239, 3.253, 3.74], [-1.621, 2.616, 4.674], [-1.613, 0.634, 4.689], [-8.102, 2.618, 4.674], [-8.1, 0.637, 4.676], [-4.854, 2.623, 4.665], [-4.856, 0.649, 4.635], [-4.832, 5.223, 6.475], [-8.106, 5.219, 6.54], [-1.592, 5.228, 6.566], [-1.634, 3.246, 6.552], [-4.846, 3.243, 6.543], [-8.138, 3.234, 6.566], [-6.461, 0.627, 7.383], [-6.484, 2.602, 7.418], [-3.232, 0.63, 7.424], [-0.051, 2.604, 7.5], [-3.23, 2.611, 7.51], [-9.69, 0.625, 7.537], [-6.097, 5.236, 9.236], [-3.565, 5.24, 9.289], [-6.447, 3.272, 9.32], [-9.632, 5.233, 9.405], [-0.139, 3.244, 9.399], [-3.343, 3.242, 9.414], [-4.895, 2.148, 9.989], [-8.152, 2.74, 10.064], [-1.769, 0.628, 10.057], [-7.79, 0.681, 10.11], [-1.776, 2.609, 10.549], [-1.716, 5.138, 11.817], [-7.115, 1.023, 11.887], [-9.557, 5.036, 11.873], [-5.541, 2.173, 12.03], [-8.422, 2.394, 12.142], [-6.14, 4.856, 12.797], [-3.365, 4.839, 12.779], [-2.044, 2.349, 13.258], [-9.344, 3.688, 13.289], [-4.71, 3.533, 13.26], [-4.607, 0.973, 13.374], [-9.348, 1.046, 13.483], [-7.085, 4.95, 14.517], [-2.182, 4.914, 14.529], [-3.419, 2.306, 15.79], [-8.259, 2.356, 15.948], [-0.971, 2.362, 15.855], [-5.854, 2.294, 15.848], [-9.489, 4.946, 15.904], [-4.651, 4.896, 15.864], [-2.232, 4.914, 17.162], [-7.065, 4.926, 17.214], [-2.22, 2.302, 18.413], [-7.063, 2.305, 18.451], [-9.508, 0.978, 18.439], [-4.638, 0.975, 18.44], [-9.505, 3.628, 18.459], [-4.646, 3.62, 18.446], [-2.221, 4.909, 19.693], [-7.064, 4.922, 19.713], [-3.435, 2.311, 21.029], [-8.278, 2.3, 20.99], [-1.008, 2.294, 20.978], [-5.838, 2.318, 21.024], [-9.511, 4.913, 20.983], [-4.635, 4.924, 21.015], [-2.228, 4.902, 22.292], [-7.069, 4.928, 22.26], [-2.201, 2.299, 23.581], [-7.089, 2.308, 23.558], [-9.519, 0.975, 23.496], [-4.64, 1.016, 23.586], [-9.509, 3.576, 23.47], [-4.658, 3.617, 23.646]]}}], "notes_on_the_results": {"notes": ["in cell 1 one or more of the contact's atoms have at least four O neighbours, as in their oxide, which the mixed layer's thickness can miss; the barrier is that of this reacted interface", "in cell 1 the two interfaces together hold much more O than the semiconductor's formula gives, as the search could add and remove atoms; a real contact with less O to draw on could have another barrier", "at electron barriers under 0.37 eV the Fermi level is inside r²SCAN's own conduction band, whose electrons may hold the barrier up", "in its cell the two crystals have mixed, so the interface isn't abrupt: the barrier there is that of the mixed layer found, and not of the contact's own crystal and face, and the interface energy includes the heat of that reaction, as far as this thin cell and short search let it go", "the search could add or remove atoms at the chemical potentials given, as if from a reservoir, and the interface energy includes what that gained; had the two crystals been their only source, with pure elements left over, the same cells would give −1.06 J/m², or less if those elements reacted in turn"]}, "run_times": ["structure search with the learned potential PET-MAD (147 atoms): 889 s on 16 vCPUs (AMD EPYC).", "r²SCAN relaxation in our DFT code (147 atoms): 322 s on 16 vCPUs (AMD EPYC).", "r²SCAN single point in our DFT code (147 atoms): 826 s on 16 vCPUs (AMD EPYC)."]}